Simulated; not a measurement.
{"formula": "Sr2CaRh", "space_group": "Cmcm", "property": "orbital make-up of the electronic states", "method": {"name": "r²SCAN+rVV10, with Löwdin's projections of the states", "program": "our DFT code", "known_error": "In our tests on 61 crystals, our DFT code and VASP agreed within 0.05 eV on a centre and 1 point on a share nine times in ten, but another choice of orbitals often changes a share by 10 to 60% of itself, and typically moves a centre by 0.1 eV, or by 0.3 for an early metal's d and 0.7 for a metal's p."}, "notes": ["Our DFT code projects the states on free atoms' orbitals, made orthogonal by Löwdin's method, and our own script averages over energy, so counts and shares are approximate.", "A shell's centre is the mean energy of the middle 80% of its filled states, over all its element's atoms, and its marks are the means around their 10% and 90% points. Its count includes its share of the bonds, so a formally empty shell has one too.", "Energies are from the Fermi level, and states are counted down to −12 eV. A shell may have gaps between its marks, so its centre is a mean and needn't be a level. Weight in a distant band can pull a mark far out, and the centre too.", "Densities of states are of both spins, and are converged to about 5%, except beside narrow peaks and in dips. Those at the Fermi level are averaged over about 0.1 eV, so beside a steep edge they take in its tail.", "The rest of the states lies in shells that aren't named, such as most elements' outer s, or in no orbital, as between the atoms. Most metals' empty p shells aren't projected on, so their neighbours' counts and shares take in part of that weight.", "The empty d shells of Sr and Ca are projected on for the shares, and not for the counts.", "The d shells of Sr and Ca are wide enough to take in part of the neighbours' states, so their weight at the Fermi level can be too high."], "values": {"filled_shells": {"Rh 4d": {"electrons_per_atom": 9.1, "centre_eV": -1.66, "lower_mark_eV": -2.0, "upper_mark_eV": -1.3}}, "states_at_the_fermi_level_per_eV_per_atom": 0.62, "mean_states_per_eV_per_atom_in_ranges_from_the_fermi_level": {"−1.5 to 0 eV": 0.71, "−0.3 to 0 eV": 0.53, "0 to 0.3 eV": 0.62, "0 to 1.5 eV": 0.9}, "shares_at_the_fermi_level_percent": {"Sr 4d": 48, "Ca 3d": 14, "Rh 4d": 11, "the rest": 27}, "states_at_the_fermi_level_per_eV_per_atom_of_its_element": {"Sr 4d": 0.59, "Ca 3d": 0.35, "Rh 4d": 0.28}}, "structure": {"cell": {"a": 4.131, "b": 13.457, "c": 9.893}, "sites": [["Sr", "8f", 0, 0.1473, 0.071], ["Ca", "4c", 0, 0.4052, 0.25], ["Rh", "4c", 0, 0.7628, 0.25]], "relaxed_in": "r²SCAN+rVV10", "starting_structure": "a calculated one from the Alexandria database"}, "ground_state": {"method": "r²SCAN+rVV10", "program": "our DFT code", "energy_above_hull_meV_per_atom": 36, "magnetic_order": "none"}, "notes_on_the_results": {"notes": ["Within 1.5 eV of the Fermi level the density of states, per eV and atom and averaged over about 0.1 eV, is highest (4.05) at the lower end of that range. Within 1.5 eV of the Fermi level it is lowest (0.39) at −0.35 eV."]}, "run_times": {"this_property": ["Our DFT code, r²SCAN+rVV10 single point with density of states, 2 runs (8 atoms, 324 k-points, 2,023-point k-mesh for the density of states): 35 to 36 s each on 16 vCPUs (AMD EPYC).", "Of these, the runs added for the analysis of the shells (methods run: r²SCAN+rVV10) used 9.6 vCPU-minutes.", "Of these, the runs added for the analysis of the Fermi level (methods run: r²SCAN+rVV10) used 9.3 vCPU-minutes.", "A calculation may also rest on runs that weren't added for it."]}}